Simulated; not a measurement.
{"formula": "BaBPO5", "space_group": "P3_121", "property": "Seebeck coefficient against doping and temperature", "of": {"carriers": "holes"}, "method": {"name": "Boltzmann equation at a constant relaxation time, on HSE06's bands with spin–orbit coupling, as our own script fitted them to its levels and r²SCAN's", "program": "The DFT code and BoltzTraP2 26.3.1", "known_error": "In our only tests with gaps over 1 eV in r²SCAN, on three oxides and TiCoSb, whose gaps reach 2.2 eV, it fell short of all 14 measured coefficients, typically by a third."}, "notes": ["BoltzTraP2 interpolated the bands from 69 k-points that symmetry leaves distinct, and misses further points near the edges by about 1 meV.", "Each mass is that of one parabolic band with as many holes and the same conductivity or Seebeck coefficient.", "The values without an axis are for grains of all orientations side by side.", "While one sign of carrier conducts, the coefficient depends on how the relaxation time changes with energy, and not on its length. The second set of values has scattering in proportion to the density of states, which in doped crystals missed measurements by more, nearly always falling short, and sometimes had the wrong sign.", "The highest power factor is sought among the dopings of 10¹⁷ to 10²¹ per cm³ that give the coefficient the carriers' own sign, and leave the Fermi level within 0.5 eV of the gap.", "Doping only moves the Fermi level in the static crystal's bands, which is crude at 10²¹ per cm³. Phonon drag and polarons are left out, and whether the crystal can be so doped or so heated isn't calculated.", "The remaining notes are on the crystal's structure and ground state.", "The gap in r²SCAN is typically 20 to 30% too narrow, by our tests."], "values": {"net_doping_per_cm3": [1e+18, 1e+19, 1e+20, 1e+21], "seebeck_coefficient_microvolt_per_K": {"300 K": [609, 412, 226, 78], "600 K": [695, 497, 300, 108], "900 K": [727, 529, 330, 130]}, "seebeck_coefficient_with_scattering_by_density_of_states_microvolt_per_K": {"300 K": [528, 331, 147, 49], "600 K": [635, 437, 243, 77], "900 K": [686, 488, 291, 101]}, "seebeck_coefficient_by_axis_microvolt_per_K": {"a": {"300 K": [568, 370, 179, 8], "600 K": [642, 444, 247, 59], "900 K": [696, 498, 301, 120]}, "c": {"300 K": [624, 428, 242, 88], "600 K": [707, 509, 312, 114], "900 K": [733, 534, 336, 132]}}, "conductivity_over_relaxation_time_1e18_per_ohm_m_s": {"300 K": [0.014, 0.14, 1.3, 9.7], "600 K": [0.0098, 0.098, 0.95, 7.5], "900 K": [0.0071, 0.071, 0.69, 5.6]}, "conductivity_over_relaxation_time_by_axis_1e18_per_ohm_m_s": {"a": {"300 K": [0.0056, 0.056, 0.49, 1.8], "600 K": [0.0027, 0.027, 0.25, 1.3], "900 K": [0.0016, 0.016, 0.15, 1.0]}, "c": {"300 K": [0.029, 0.29, 2.9, 25], "600 K": [0.024, 0.24, 2.4, 20], "900 K": [0.018, 0.18, 1.8, 15]}}, "fermi_level_below_the_valence_band_top_eV": {"300 K": [-0.12, -0.06, 0.01, 0.11], "600 K": [-0.3, -0.18, -0.06, 0.09], "900 K": [-0.51, -0.33, -0.15, 0.05]}, "conductivity_mass_in_electron_masses": {"300 K": [2.1, 2.1, 2.2, 2.9], "600 K": [2.9, 2.9, 3.0, 3.7], "900 K": [4.0, 4.0, 4.1, 5.0]}, "seebeck_mass_in_electron_masses": {"300 K": [2.4, 2.5, 2.6, 2.7], "600 K": [2.4, 2.4, 2.4, 2.0], "900 K": [2.0, 2.0, 2.0, 1.7]}, "highest_power_factor_over_relaxation_time_1e10_W_per_m_K2_s": {"300 K": 8.2, "600 K": 12, "900 K": 12}, "doping_at_that_power_factor_per_cm3": {"300 K": 4e+20, "600 K": 4e+20, "900 K": 5e+20}, "seebeck_coefficient_at_that_power_factor_microvolt_per_K": {"300 K": 136, "600 K": 185, "900 K": 195}, "gap_of_these_bands_eV": 7.53}, "structure": {"cell": {"a": 7.136, "c": 6.996}, "sites": [["Ba", "3a", 0.3939, 0, "1/3"], ["B", "3a", 0.9068, 0, "1/3"], ["P", "3b", 0.389, 0, "5/6"], ["O", "3b", 0.9596, 0, "5/6"], ["O", "6c", 0.1391, 0.3216, 0.0368], ["O", "6c", 0.1432, 0.5702, 0.2994]], "relaxed_in": "r²SCAN", "starting_structure": "a calculated one from the Materials Project"}, "ground_state": {"method": "r²SCAN", "program": "dft", "energy_above_hull_meV_per_atom": 0, "magnetic_order": "none"}, "notes_on_the_results": {"notes": ["The bands are r²SCAN's, corrected by a fit to HSE06's own levels at 36 k-points. Near the edges the fit misses a point that is left out of it by about 1 meV, on average.", "The bands have a gap of 7.53 eV, against a gap of 6.40 eV in r²SCAN with spin–orbit coupling.", "Within 0.3 eV of their top, the valence bands have maxima at Γ (one valley)."]}, "run_times": {"this_property": ["r²SCAN+SOC single point with band energies, 4 runs (24 atoms, 48 k-points): from 32 s (bands at 6 k-points) to 2.2 min (bands at 61 k-points) on 16 vCPUs (Intel Xeon), summing to 5.1 min.", "Gaussian-process model of a hybrid's correction to the bands, 3 runs: 1 to 2 s each on 4 vCPUs (AMD EPYC), summing to 4 s.", "HSE06+SOC single point with band energies, 3 runs (24 atoms, 18 k-points, light settings): from 3.8 min (bands at 9 k-points) to 6.4 min (bands at 12 k-points) on 32 vCPUs (Intel Xeon), summing to 15 min.", "BoltzTraP2, band interpolation and Boltzmann transport (24 atoms, 24 bands, 69 irreducible k-points): 5 s on 4 vCPUs (AMD EPYC).", "BoltzTraP2, band interpolation and search for valleys (24 atoms, 24 bands, 69 irreducible k-points): 2 s on 4 vCPUs (AMD EPYC).", "Together these used 9.5 vCPU-hours."]}}